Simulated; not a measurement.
{"formula": "Fe5C2", "space_group": "C2/c", "property": "surface energy and work function", "of": {"face": "(0 0 1)", "termination": "FeC, with Fe at 0.51 Å beneath it as cut"}, "method": {"name": "r²SCAN on a slab", "program": "dft", "known_error": "In our r²SCAN tests on four faces of Fe and Ni, work functions were 0.25 to 1.0 eV too low, and Fe's mean surface energy matched measurement; other magnets' are untested."}, "notes": ["The slab was started in the crystal's magnetic order, and no other was tried at the face.", "The surface stress is rough: in our test on one face of a metal, it went from 0.8 to 1.9 N/m with the mesh and the thickness.", "The moments are sizes, for each element's outermost atoms, however deep those lie. Each is within a sphere whose radius is about 0.4 of its atom's shortest bond, so a change in that bond at the face changes the value by that alone.", "The cut breaks 49.7 Fe–Fe (2.43 to 2.74 Å) and 22.9 Fe–C (1.99 to 2.04 Å) bonds per nm², for the two new faces together.", "The slab is bare and stoichiometric. A learned potential (PET-OMat) chose its cut and starting positions, from which r²SCAN relaxed it. A reconstruction may have been missed, and no other thickness was tried.", "The remaining notes are on the crystal's structure and ground state.", "r²SCAN puts the magnetic metals Cr, Fe and Co too low in energy beside many of their compounds, so one that has been made can seem unstable, most of all where that element is among its competing phases.", "r²SCAN can give a metal moments that are too large, or that the real one lacks, and can choose the wrong order."], "structure": {"cell": {"a": 11.335, "b": 4.614, "c": 5.08, "beta": 98.42}, "sites": [["Fe", "4e", 0, 0.0776, 0.25], ["Fe", "8f", 0.0951, 0.42, 0.9152], ["Fe", "8f", 0.2174, 0.0909, 0.3131], ["C", "8f", 0.1126, 0.1911, 0.585]], "relaxed_in": "r²SCAN", "starting_structure": "a calculated one from the Materials Project", "slab": {"atoms": 42, "thickness_A": 15.1, "surface_cell": {"a": 4.61, "b": 6.12, "gamma": 67.9}}}, "values": {"surface_energy_J_per_m2": 2.35, "work_function_eV": 4.25, "tensile_surface_stress_averaged_over_directions_N_per_m": 2.1, "outer_atoms_move_out_from_slab_middle_A": {"Fe": -0.13, "C": -0.16}, "moment_within_spheres_of_topmost_atoms_μB": {"Fe": 2.83}, "their_moment_within_spheres_in_the_crystal_μB": {"Fe": 2.46}}, "ground_state": {"method": "r²SCAN", "program": "dft", "energy_above_hull_meV_per_atom": 173, "magnetic_order": "ferromagnetic"}, "run_times": {"this_property": ["The learned potential PET-OMat, first guess at the structure, which DFT may not use (14 atoms): 11 s on 4 vCPUs (Intel Xeon).", "The learned potential PET-OMat, screening and relaxations of candidate slabs, 4 runs: from 56 s (at most 96 atoms, 1 face) to 3.4 min (at most 96 atoms, 12 faces) on 16 vCPUs (AMD EPYC), summing to 6.9 min.", "r²SCAN relaxation in a fixed cell (56 atoms, 40 k-points, spin-polarised, cell with vacuum, 7 steps): 4.6 min on 16 vCPUs (AMD EPYC).", "r²SCAN relaxation in a fixed cell, 2 runs (spin-polarised, cell with vacuum): 7 s (28 atoms, 64 k-points, 6 steps) and 10 s (56 atoms, 32 k-points, 8 steps) on one H100 GPU.", "r²SCAN single point, 5 runs (spin-polarised): from 75 s (14 atoms, 1,584 k-points) to 4.2 min (56 atoms, 77 k-points, cell with vacuum) on 16 vCPUs (AMD EPYC), summing to 11 min.", "r²SCAN single point (56 atoms, 66 k-points, spin-polarised, cell with vacuum): 7 s on one H100 GPU.", "r²SCAN relaxation in a fixed cell (42 atoms, 48 k-points, spin-polarised, cell with vacuum, 7 steps): 2.8 min on 16 vCPUs (AMD EPYC).", "r²SCAN single point, 2 runs (spin-polarised): 86 s (14 atoms, 1,404 k-points) and 2.8 min (42 atoms, 108 k-points, cell with vacuum) on 16 vCPUs (AMD EPYC).", "Together these used 7.8 vCPU-hours and 24 s of an H100.", "These runs were for 4 cuts of its faces together."]}}